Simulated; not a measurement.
{"formula": "HfZrO4", "space_group": "P4/nbm", "property": "refractive index and optical absorption", "method": {"name": "r²SCAN by independent particles, moved to HSE06's gap, without excitons, local fields, phonons or spin–orbit coupling", "program": "dft", "known_error": "In our tests on 54 crystals with direct gaps over 1.2 eV, it missed the refractive index measured below the gap by 3% on average, while Abbe numbers were about a quarter too high, and absorption near the edge was often only half the measured."}, "notes": ["Coordinates of k are in the reciprocal axes of the conventional cell.", "The remaining notes are on the crystal's structure and ground state.", "The gap in r²SCAN is typically 20 to 30% too narrow, by our tests."], "caution": "The crystal's structure or ground state is in some doubt; see the notes after the results.", "structure": {"origin_choice": 2, "cell": {"a": 5.111, "c": 5.081}, "sites": [["Hf", "2a", 0.25, 0.25, 0], ["Zr", "2d", 0.75, 0.25, 0.5], ["O", "8m", 0.0308, 0.9692, 0.243]], "relaxed_in": "r²SCAN", "starting_structure": "a calculated one from the Alexandria database"}, "values": {"refractive_index_at_long_wavelengths": 2.14, "electronic_permittivity": 4.59, "refractive_index_at_589_nm": 2.18, "refractive_index_at_589_nm_by_polarisation": {"across c": 2.17, "along c": 2.21}, "birefringence_at_long_wavelengths": 0.039, "birefringence_at_589_nm": 0.042, "abbe_number": 44, "onset_of_direct_absorption_at_1_per_μm_eV": 6.2, "onset_above_band_gap_eV": 0.7, "onset_of_direct_absorption_at_10_per_μm_eV": 6.34, "direct_absorption_at_589_nm_per_μm": 0, "efficiency_of_an_ideal_solar_cell_0.5_μm_thick_by_direct_absorption_percent": 0.0}, "ground_state": {"method": "r²SCAN", "program": "dft", "energy_above_hull_meV_per_atom": 49, "magnetic_order": "none"}, "notes_on_the_results": {"notes": ["Every transition is moved up by 1.10 eV, which makes the least direct gap 5.57 eV, as in HSE06. The band gap in HSE06 is 5.50 eV, and without phonons nothing is absorbed between the two.", "The transition across r²SCAN's least direct gap, at a point near k = (0.03, 0.03, 0), is forbidden or nearly so: its Kane energy 2|p|²/m is under 0.01 eV. The first transition at that point whose mean Kane energy is 1 eV or more lies 0.69 eV higher.", "Direct absorption that is under 1 per μm, but can still matter in a thick piece, begins at the least direct gap of 5.57 eV.", "The polarisations' onsets lie close together: their spread, from where one reaches 1 per μm to where all do, is 0.04 eV.", "Up to 13 eV, the mean ε₂, smoothed, has a peak of 10 at 9.5 eV.", "The onsets share the error of HSE06's gap. In our tests on crystals other than halides to which it gave 4 to 6 eV, HSE06 missed 14 measured band gaps by 0.4 eV on average, nearly always too narrow, and 28 edges of absorption by as much, either way.", "The remaining notes are on the crystal's structure and ground state.", "Another structure of this formula, one from the Materials Project in space group I4_1md, lies 11 meV per atom below the crystal."]}, "run_times": {"this_property": ["HSE06 single point with band energies (12 atoms, 36 k-points, bands at 7 k-points): 15 s on 16 vCPUs (AMD EPYC).", "r²SCAN single point with independent-particle optics, 2 runs (12 atoms, 128 k-points): 16 s (1 k-point for the optics, 40 empty bands) and 3.0 min (52 empty bands) on 4 vCPUs (AMD EPYC).", "Together these used 17 vCPU-minutes."]}}